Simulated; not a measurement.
{"material": "amorphous Zn₇₇In₁₃W₁₀ oxide", "family": "amorphous oxide semiconductors", "design": {"base": "Zn", "second": "In", "second_percent": 13, "third": "W", "third_percent": 10, "fourth": null, "fourth_percent": 0}, "nominal_atomic_percent": {"In": 5.74, "O": 55.85, "W": 4.42, "Zn": 34.0}, "method": "One cell of this glass, which learned potentials quenched from the melt and DFT then relaxed. One cell's values scatter about the glass's. Springs kept the hot anions from pairing. So fast a quench leaves more disorder than a real glass has, and the composition may really crystallise or unmix. VASP then calculated the cells in r²SCAN+rVV10 at one k-point, without spin. A cell counts as relaxed if no force is over 0.15 eV/Å. A learned potential proposes how the ions follow a strain or a field, and directions in which it slides are pinned. That can leave one cell's modulus a fifth too high. The moduli are Voigt's averages, an upper bound. Neighbours are counted within 1.32 times the cation's usual distance to its three nearest anions, and their means are over the cations. The mean bond length averages each kind of bond's median. The formation energy is from the elements' crystals and molecules, whose runs had their own cutoff and k-meshes, with no correction. The electrons' responses are plain r²SCAN's. The spectrum is of independent electrons on a finer mesh, with the empty bands raised by HSE06's shift. Tauc's line is fitted where α is 30,000 to 200,000 per cm, and no gap is given where it ends well below the cells' lowest transitions. The index is at 633 nm, from ε∞ in a finite field, with that spectrum's dispersion.", "check_against_measurements": {"summary": "Against measurements on dense films and bulk glasses of oxides and oxynitrides, this method's mean error, and its root-mean-square error in a change, were: density 1% low and 5% (45 cases); Young's modulus 18% low and 21% (29 cases); index 1% high and 3% (34 cases); dielectric constant κ 3% low and 37% (76 cases); Tauc gap 13% low and 23% (31 cases, and 1 with no value). Over amorphous materials of all sorts, they were 1% high and 2% for 50 bond lengths, and 1% high and 13% for 53 coordination numbers. No formation energy or thermal conductivity was compared.", "properties": {"density": {"bar": "met", "least_change_taken_as_resolved": "12%"}, "Young's modulus": {"bar": "missed, with an error in a change of 21% (23% among films), against a bar of 11% and 64% for predicting no change", "least_change_taken_as_resolved": "26%"}, "refractive index": {"bar": "missed, with an error in a change of 4.1% among films, against a bar of 3.5% and 19% for predicting no change", "least_change_taken_as_resolved": "7%"}, "dielectric constant κ": {"bar": "missed, with an error in a change of 37% (45% among films), against a bar of 15% and 90% for predicting no change", "least_change_taken_as_resolved": "57%"}, "mean bond length": {"bar": "missed, with an error in a change of 2.7% among films, against a bar of 2% and 22% for predicting no change", "least_change_taken_as_resolved": "4%"}, "mean coordination number": {"bar": "missed, with an error in a change of 13% (15% among films), against a bar of 10% and 69% for predicting no change", "least_change_taken_as_resolved": "17%"}}}, "atoms_in_the_cell": {"In": 4, "O": 54, "W": 5, "Zn": 33}, "density_g_per_cm3": 6.171, "youngs_modulus_gpa": 92.711, "mean_coordination": 4.548, "mean_bond_length_angstrom": 1.998, "formation_energy_ev_per_atom": -1.734, "bulk_modulus_gpa": 96.641, "shear_modulus_gpa": 34.591, "failures": [], "structure_from_the_learned_potential": {"cubic_cell_side_angstrom": 10.619, "positions_angstrom": {"In": [[6.171, 7.211, 4.795], [0.198, 5.676, 6.478], [8.372, 3.658, 0.309], [1.547, 0.44, 6.661]], "O": [[5.539, 5.684, 0.772], [5.643, 0.074, 1.082], [2.931, 1.737, 7.625], [3.252, 3.05, 0.3], [8.702, 3.392, 2.391], [1.908, 8.823, 2.727], [7.494, 8.145, 1.039], [0.161, 10.083, 5.074], [8.943, 1.594, 0.648], [6.337, 2.929, 0.098], [10.102, 7.159, 1.965], [8.544, 3.329, 8.771], [7.805, 3.216, 5.703], [2.588, 10.438, 10.573], [2.199, 6.33, 6.704], [10.602, 7.495, 5.357], [3.336, 0.71, 3.072], [7.48, 0.145, 8.937], [6.678, 5.744, 8.649], [5.384, 1.185, 5.453], [8.579, 5.69, 0.302], [6.079, 3.106, 7.769], [2.765, 9.783, 5.396], [5.314, 3.18, 3.078], [1.982, 9.282, 7.916], [8.093, 8.047, 5.042], [4.745, 0.481, 8.956], [7.221, 5.763, 3.493], [10.274, 1.177, 7.459], [9.813, 1.88, 4.12], [2.098, 6.371, 3.882], [5.836, 9.219, 3.997], [2.04, 3.591, 2.715], [3.911, 5.508, 9.161], [1.012, 2.071, 9.958], [6.339, 5.283, 6.049], [2.448, 6.513, 1.093], [4.634, 7.355, 6.258], [1.061, 4.053, 7.572], [0.727, 1.538, 1.847], [8.879, 5.364, 7.079], [4.983, 8.226, 9.423], [10.223, 9.538, 10.14], [4.504, 6.499, 3.539], [4.336, 8.355, 1.72], [1.821, 1.964, 5.086], [0.427, 4.32, 0.604], [10.332, 4.829, 4.544], [7.363, 1.066, 3.042], [9.642, 8.811, 7.522], [8.326, 10.526, 5.829], [9.59, 10.253, 2.43], [3.911, 3.864, 5.355], [0.618, 6.538, 9.179]], "W": [[1.546, 3.028, 1.034], [7.308, 4.535, 7.372], [2.941, 7.373, 2.572], [9.475, 8.972, 5.747], [9.065, 1.374, 2.482]], "Zn": [[5.811, 3.124, 5.079], [4.925, 4.182, 10.213], [5.927, 1.882, 1.745], [5.553, 5.037, 2.59], [0.58, 8.378, 8.877], [3.733, 10.369, 1.454], [0.17, 6.546, 3.624], [3.539, 5.752, 5.28], [3.518, 9.512, 9.065], [3.464, 2.584, 3.781], [4.886, 1.35, 7.274], [10.479, 2.845, 8.535], [6.19, 9.092, 2.09], [2.52, 3.259, 6.53], [9.355, 8.85, 1.131], [9.281, 10.531, 8.666], [0.717, 0.281, 0.23], [4.993, 6.728, 8.011], [9.053, 1.718, 5.988], [2.723, 8.16, 6.385], [6.077, 9.949, 9.902], [0.664, 3.198, 4.187], [6.97, 6.661, 10.391], [2.122, 5.502, 8.572], [10.528, 6.212, 0.276], [4.316, 10.378, 4.511], [6.965, 1.919, 9.12], [8.244, 6.513, 2.106], [3.089, 1.518, 9.549], [1.624, 10.54, 3.782], [4.19, 6.924, 0.06], [6.853, 0.107, 4.714], [8.443, 4.288, 4.126]]}}, "structure_relaxed_by_dft": {"cubic_cell_side_angstrom": 10.579, "positions_angstrom": {"In": [[6.162, 7.176, 4.774], [0.193, 5.695, 6.513], [8.355, 3.638, 0.297], [1.549, 0.427, 6.63]], "O": [[5.53, 5.663, 0.759], [5.65, 0.071, 1.069], [2.91, 1.734, 7.599], [3.249, 3.04, 0.291], [8.725, 3.388, 2.373], [1.876, 8.818, 2.738], [7.457, 8.115, 1.014], [0.157, 10.068, 5.07], [8.911, 1.575, 0.646], [6.328, 2.913, 0.106], [10.058, 7.126, 1.961], [8.493, 3.301, 8.713], [7.786, 3.2, 5.714], [2.585, 10.383, 10.524], [2.214, 6.295, 6.69], [0.031, 7.492, 5.369], [3.345, 0.732, 3.033], [7.463, 0.103, 8.891], [6.636, 5.737, 8.592], [5.36, 1.201, 5.415], [8.544, 5.667, 0.275], [6.024, 3.089, 7.768], [2.76, 9.755, 5.364], [5.299, 3.179, 3.073], [1.974, 9.242, 7.879], [8.098, 8.004, 4.952], [4.749, 0.475, 8.913], [7.193, 5.731, 3.479], [10.263, 1.156, 7.451], [9.766, 1.892, 4.132], [2.086, 6.333, 3.845], [5.825, 9.186, 3.993], [2.03, 3.599, 2.708], [3.901, 5.461, 9.121], [0.99, 2.055, 9.958], [6.292, 5.226, 6.001], [2.388, 6.538, 1.038], [4.635, 7.351, 6.22], [1.042, 4.032, 7.553], [0.736, 1.519, 1.882], [8.834, 5.373, 7.08], [4.969, 8.174, 9.39], [10.201, 9.476, 10.12], [4.476, 6.497, 3.516], [4.31, 8.334, 1.718], [1.804, 1.942, 5.046], [0.418, 4.314, 0.601], [10.285, 4.838, 4.573], [7.339, 1.073, 3.032], [9.574, 8.751, 7.514], [8.281, 10.479, 5.847], [9.56, 10.193, 2.458], [3.88, 3.853, 5.335], [0.567, 6.475, 9.073]], "W": [[1.547, 3.019, 1.031], [7.28, 4.502, 7.347], [2.902, 7.365, 2.549], [9.436, 8.945, 5.731], [9.05, 1.366, 2.485]], "Zn": [[5.788, 3.147, 5.064], [4.922, 4.153, 10.166], [5.899, 1.875, 1.749], [5.518, 5.027, 2.57], [0.572, 8.331, 8.825], [3.743, 10.346, 1.428], [0.153, 6.544, 3.635], [3.527, 5.738, 5.253], [3.515, 9.465, 9.012], [3.455, 2.582, 3.772], [4.861, 1.368, 7.234], [10.432, 2.827, 8.514], [6.171, 9.054, 2.092], [2.491, 3.258, 6.505], [9.306, 8.815, 1.137], [9.269, 10.482, 8.655], [0.726, 0.253, 0.273], [4.955, 6.689, 7.957], [9.026, 1.709, 6.002], [2.699, 8.124, 6.326], [6.073, 9.862, 9.862], [0.655, 3.22, 4.183], [6.944, 6.656, 10.312], [2.12, 5.444, 8.563], [10.502, 6.203, 0.263], [4.299, 10.343, 4.469], [6.899, 1.865, 9.096], [8.206, 6.459, 2.078], [3.093, 1.499, 9.513], [1.588, 10.579, 3.735], [4.156, 6.876, 0.058], [6.836, 0.12, 4.7], [8.418, 4.263, 4.119]]}}, "run_times": ["melt and quench on the learned potential PET-MAD-S 1.6 (with VASP's single points, to correct its pressure), 6 runs (96 to 103 atoms): 2,171 to 6,039 s each on 16 vCPUs (AMD EPYC, Intel Xeon).", "r²SCAN+rVV10 relaxation in VASP, 6 runs (96 to 103 atoms): 1,568 to 6,016 s each on 16 vCPUs (AMD EPYC, Intel Xeon).", "r²SCAN response to a field in VASP, 4 runs (99 to 103 atoms): 3,349 to 4,138 s each on 16 vCPUs (AMD EPYC).", "r²SCAN+rVV10 force constants in VASP, 4 runs (99 to 103 atoms): 1,744 to 5,607 s each on 16 vCPUs (AMD EPYC).", "r²SCAN+rVV10 elastic constants in VASP, 6 runs (96 to 103 atoms): 2,093 to 8,076 s each on 16 vCPUs (AMD EPYC, Intel Xeon).", "HSE06 levels in VASP, 4 runs (99 to 103 atoms): 213 to 490 s each on 16 vCPUs (AMD EPYC, Intel Xeon).", "r²SCAN optical spectrum in VASP, 4 runs (99 to 103 atoms): 1,754 to 2,426 s each on 16 vCPUs (AMD EPYC)."]}